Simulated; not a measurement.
{"formula": "Li4PaHf3S8", "space_group": "R-3m", "property": "magnetic ground state among collinear orders", "method": {"name": "r²SCAN", "program": "dft", "known_error": "On compounds of Ce, Yb and the actinides in our tests, it told rightly whether a magnet has a net moment or is an antiferromagnet in 29 of 41, and gave moments to 30 of 43 that have no magnetic order. Its competing phases and elements may have used any of our builds. Put on one zero, their energies agreed within 0.13 meV per atom in nine of ten, but about one magnetic run in fifty ended in another state."}, "notes": ["The moments are spins alone, and a site's is that within a sphere whose radius is about 0.4 of its atom's shortest bond.", "The values with spin–orbit coupling rest on a further run, with no atom moved and the spins started along c. All the others leave it out.", "Few compounds of Pa have been made, so a missing competing phase is likelier than usual.", "A partly filled 5f shell has several states in r²SCAN, and a calculation can end in one that is up to 0.1 eV per atom above the lowest, with another gap and another ranking of the magnetic orders. In our tests, r²SCAN's volumes for metals with moments on uranium, plutonium or americium ran from 6% too small to 15% too large.", "DFT can miss strong correlation in the 5f bands of protactinium, so the real states at the Fermi level may be quite different.", "r²SCAN can give a metal moments that are too large, or that the real one lacks, and can choose the wrong order."], "caution": "Some of these results are doubtful; see the notes after them.", "structure": {"cell": {"a": 7.264, "c": 18.937}, "sites": [["Li", "3a", 0, 0, 0], ["Li", "9e", 0.5, 0, 0], ["Pa", "3b", 0, 0, 0.5], ["Hf", "9d", 0.5, 0, 0.5], ["S", "6c", 0, 0, 0.2469], ["S", "18h", 0.1596, 0.8404, 0.0823]], "relaxed_in": "r²SCAN", "starting_structure": "a calculated one from the Alexandria database"}, "values": {"magnetic_order": "antiferromagnetic", "kind_of_order_is_decided_in_this_method": true, "net_moment_μB_per_formula_unit": 0.0, "site_moments_μB": {"Pa": [0.77, -0.77], "Hf": [0.09, -0.09]}, "with_spin_orbit": {"sizes_of_spin_moments_μB": {"Pa": 0.64}}, "without_it_on_the_same_k_points": {"sizes_of_spin_moments_μB": {"Pa": 0.74}}, "list_of_orders": [{"order": "the ground state's order (spins opposed in none of the Pa–Pa pairs at 7.26 Å and all at 7.58 Å)", "energy_meV_per_magnetic_atom": -13.8}, {"order": "parallel spins", "energy_meV_per_magnetic_atom": 0}, {"order": "spins opposed in 2/3 of the Pa–Pa pairs at 7.26 Å and 1/3 at 7.58 Å (0.6 μB on Pa)", "energy_meV_per_magnetic_atom": 81}, {"order": "spins opposed in 2/3 of the Pa–Pa pairs at 7.26 Å and 2/3 at 7.58 Å (0.6 μB on Pa)", "energy_meV_per_magnetic_atom": 82}]}, "ground_state": {"method": "r²SCAN", "program": "dft", "energy_above_hull_meV_per_atom": 50}, "notes_on_the_results": {"notes": ["By their coarse meshes of k-points, the list's energies can be several meV off.", "The moments on protactinium are the spins alone, without the orbital moment, which opposes the spin and is usually as large or larger. The real moments on protactinium, and their order, may be quite different, and in many such metals they vanish.", "Spins are parallel out to 7.26 Å, and opposed in all of the Pa–Pa pairs at 7.58 Å and in all at 10.50 Å. The spins form alternating (001) layers, 6.3 Å apart. With its spins parallel, the net moment is 1.75 μB per formula unit, which counts the spin outside the spheres too.", "This is the lowest state found from seven collinear starts. The list's distances and energies, per Pa, are from rougher runs with fewer k-points, on the structure relaxed from parallel spins. With the full k-points, and relaxed only where that promised a gain, this state lies 12.8 meV per Pa below parallel spins. Relaxing this order promised next to no gain, so its structure is the one to which the parallel start relaxed. The list leaves out the state without moments, which lies at +102."]}}